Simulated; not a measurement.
{"formula": "CsRb(SeH)2", "space_group": "Pm", "property": "band gap", "method": {"name": "HSE06, without phonons or spin–orbit coupling, but for the values that name the coupling", "program": "dft", "known_error": "In our tests on 150 semiconductors to which it gave 1 to 4 eV, HSE06 missed the measured gap by 0.3 eV on average, and was up to about 1 eV too narrow in ionic ones."}, "notes": ["The change that spin–orbit coupling makes to the gap is from HSE06 made self-consistent with it.", "In our tests on 16 gaps under 4 eV, HSE06 with the coupling was 0.2 eV narrower than measured on average, and it can be 1 eV narrower in an ionic crystal."], "values": {"band_gap_eV": 3.63, "gap_type": "direct", "valence_top_at": "Γ", "conduction_bottom_at": "Γ", "least_direct_gap_eV": 3.63, "band_gap_with_spin_orbit_eV": 3.51, "least_direct_gap_with_spin_orbit_eV": 3.51}, "structure": {"cell": {"a": 4.628, "b": 5.593, "c": 7.26, "beta": 103.45}, "sites": [["Cs", "1a", 0, 0, 0], ["Rb", "1b", 0.4912, 0.5, 0.5119], ["H", "1a", 0.708, 0, 0.3634], ["H", "1b", 0.7975, 0.5, 0.1401], ["Se", "1a", 0.9942, 0, 0.5036], ["Se", "1b", 0.4977, 0.5, 0.0151]], "relaxed_in": "r²SCAN+rVV10", "starting_structure": "a calculated one from the Open Quantum Materials Database"}, "ground_state": {"method": "r²SCAN+rVV10", "program": "dft", "energy_above_hull_meV_per_atom": 34, "band_gap_eV": 3.05, "magnetic_order": "none"}, "run_times": {"this_property": ["HSE06 single point with band energies (6 atoms, 30 k-points, bands at 7 k-points): 13 s on 16 vCPUs (Intel Xeon).", "r²SCAN+SOC single point with band energies (6 atoms, 36 k-points, with a search for the band edges over many further k-points): 10 s on 16 vCPUs (Intel Xeon).", "HSE06+SOC single point (6 atoms, 30 k-points): 56 s on 16 vCPUs (Intel Xeon).", "r²SCAN single point, 2 runs (6 atoms): 5 s (48 k-points) and 36 s (216 k-points) on 4 vCPUs (Intel Xeon).", "r²SCAN single point with band energies, 2 runs (6 atoms, 48 k-points): 8 s (bands at 5 k-points) and 17 s (bands at 115 k-points) on 4 vCPUs (Intel Xeon).", "Together these used 25 vCPU-minutes."]}}